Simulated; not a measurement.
{"material": "amorphous Si₅₅Al₂₄B₂₁ oxynitride with 31% N", "family": "silicate glasses and oxynitrides", "design": {"base": "Si", "second": "Al", "second_percent": 24, "third": "B", "third_percent": 21, "fourth": null, "fourth_percent": 0, "nitrogen": 31}, "nominal_atomic_percent": {"Al": 9.46, "B": 8.28, "N": 18.78, "O": 41.8, "Si": 21.68}, "method": "One cell of this glass, which learned potentials quenched from the melt and DFT then relaxed. One cell's values scatter about the glass's. Springs kept the hot anions from pairing. So fast a quench leaves more disorder than a real glass has, and the composition may really crystallise or unmix. VASP then calculated the cells in r²SCAN+rVV10 at one k-point, without spin. A cell counts as relaxed if no force is over 0.15 eV/Å. A learned potential proposes how the ions follow a strain or a field, and directions in which it slides are pinned. That can leave one cell's modulus a fifth too high. The moduli are Voigt's averages, an upper bound. Neighbours are counted within 1.32 times the cation's usual distance to its three nearest anions, and their means are over the cations. The mean bond length averages each kind of bond's median. The formation energy is from the elements' crystals and molecules, whose runs had their own cutoff and k-meshes, with no correction. The electrons' responses are plain r²SCAN's. The spectrum is of independent electrons on a finer mesh, with the empty bands raised by HSE06's shift. Tauc's line is fitted where α is 30,000 to 200,000 per cm, and no gap is given where it ends well below the cells' lowest transitions. The index is at 633 nm, from ε∞ in a finite field, with that spectrum's dispersion.", "check_against_measurements": {"summary": "Against measurements on dense films and bulk glasses of oxides and oxynitrides, this method's mean error, and its root-mean-square error in a change, were: density 1% low and 5% (45 cases); Young's modulus 18% low and 21% (29 cases); index 1% high and 3% (34 cases); dielectric constant κ 3% low and 37% (76 cases); Tauc gap 13% low and 23% (31 cases, and 1 with no value). Over amorphous materials of all sorts, they were 1% high and 2% for 50 bond lengths, and 1% high and 13% for 53 coordination numbers. No formation energy or thermal conductivity was compared.", "properties": {"density": {"bar": "met", "least_change_taken_as_resolved": "12%"}, "Young's modulus": {"bar": "missed, with an error in a change of 21% (23% among films), against a bar of 11% and 64% for predicting no change", "least_change_taken_as_resolved": "26%"}, "refractive index": {"bar": "missed, with an error in a change of 4.1% among films, against a bar of 3.5% and 19% for predicting no change", "least_change_taken_as_resolved": "7%"}, "dielectric constant κ": {"bar": "missed, with an error in a change of 37% (45% among films), against a bar of 15% and 90% for predicting no change", "least_change_taken_as_resolved": "57%"}, "Tauc gap": {"bar": "missed, with an error in a change of 23%, against a bar of 9% and 39% for predicting no change", "least_change_taken_as_resolved": "26%"}, "mean bond length": {"bar": "missed, with an error in a change of 2.7% among films, against a bar of 2% and 22% for predicting no change", "least_change_taken_as_resolved": "4%"}, "mean coordination number": {"bar": "missed, with an error in a change of 13% (15% among films), against a bar of 10% and 69% for predicting no change", "least_change_taken_as_resolved": "17%"}}}, "caution": "Some of these results are doubtful; see the notes after them.", "atoms_in_the_cell": {"Al": 9, "B": 8, "N": 19, "O": 43, "Si": 23}, "density_g_per_cm3": 2.385, "youngs_modulus_gpa": 86.703, "mean_coordination": 3.725, "mean_bond_length_angstrom": 1.657, "formation_energy_ev_per_atom": -2.232, "bulk_modulus_gpa": 58.053, "shear_modulus_gpa": 34.651, "failures": [], "structure_from_the_learned_potential": {"cubic_cell_side_angstrom": 11.023, "positions_angstrom": {"Al": [[6.276, 0.919, 6.531], [10.397, 1.214, 10.918], [2.107, 1.964, 3.517], [6.214, 5.237, 3.694], [1.828, 9.921, 4.303], [7.683, 2.886, 4.309], [7.322, 8.492, 4.227], [3.719, 0.685, 0.974], [0.912, 2.137, 8.006]], "B": [[4.09, 0.68, 4.642], [5.349, 2.603, 10.964], [3.833, 5.306, 5.459], [5.582, 10.366, 8.589], [5.296, 9.661, 2.26], [3.262, 3.159, 6.862], [0.071, 3.679, 9.938], [1.789, 10.638, 10.47]], "N": [[0.521, 10.744, 0.093], [4.555, 2.337, 1.126], [6.175, 9.617, 3.292], [10.645, 1.502, 1.698], [4.557, 0.662, 5.948], [7.243, 10.109, 0.08], [0.183, 3.704, 7.205], [2.722, 2.104, 7.474], [9.081, 8.566, 3.455], [4.623, 10.02, 1.166], [7.192, 0.939, 4.802], [4.855, 0.963, 3.443], [9.101, 10.544, 6.493], [6.678, 10.517, 7.701], [0.294, 9.67, 5.225], [9.137, 2.281, 5.678], [10.99, 5.009, 9.735], [1.564, 6.27, 3.203], [0.264, 2.4, 9.747]], "O": [[2.076, 5.259, 8.143], [6.141, 4.98, 7.914], [2.769, 6.142, 5.641], [6.115, 3.374, 3.354], [9.875, 5.941, 3.291], [2.658, 0.472, 4.506], [5.821, 7.774, 0.513], [6.502, 2.532, 7.104], [2.841, 8.517, 4.321], [7.363, 6.736, 3.807], [0.534, 2.417, 3.998], [5.273, 9.327, 9.438], [4.616, 0.372, 8.524], [2.229, 0.836, 2.077], [3.836, 4.101, 6.244], [10.527, 7.633, 9.845], [11.022, 6.487, 1.092], [0.195, 4.085, 2.058], [8.569, 4.265, 7.435], [8.973, 3.148, 3.174], [6.744, 5.641, 10.431], [0.287, 9.102, 7.799], [8.192, 6.817, 1.343], [4.336, 6.055, 9.327], [1.952, 6.695, 10.314], [8.735, 1.295, 10.7], [10.736, 6.521, 7.496], [4.783, 5.634, 4.614], [0.605, 10.016, 2.825], [2.683, 7.728, 7.985], [5.068, 3.647, 10.081], [6.316, 1.724, 10.622], [2.575, 10.291, 7.221], [5.936, 5.58, 1.981], [2.79, 0.515, 10.54], [2.039, 9.486, 9.735], [7.122, 4.366, 5.306], [7.195, 0.946, 2.033], [7.227, 8.63, 5.91], [9.536, 0.139, 3.908], [3.4, 3.101, 3.522], [0.32, 0.673, 7.322], [8.765, 8.418, 8.013]], "Si": [[10.219, 7.854, 8.299], [10.49, 2.775, 2.785], [3.585, 0.571, 7.317], [4.768, 2.592, 2.776], [0.713, 0.256, 1.668], [9.671, 3.374, 6.702], [0.368, 6.486, 10.598], [0.242, 5.648, 2.476], [6.462, 0.341, 3.341], [8.834, 0.697, 5.255], [0.458, 5.161, 8.023], [2.012, 9.155, 8.213], [2.409, 6.987, 4.303], [6.995, 4.034, 6.931], [6.665, 6.433, 0.844], [5.607, 5.032, 9.462], [10.782, 10.351, 6.662], [10.25, 9.702, 3.841], [8.747, 6.993, 2.86], [7.4, 0.699, 0.339], [7.867, 9.485, 7.1], [5.84, 9.307, 10.984], [2.845, 6.439, 8.984]]}}, "structure_relaxed_by_dft": {"cubic_cell_side_angstrom": 11.034, "positions_angstrom": {"Al": [[6.275, 0.921, 6.542], [10.41, 1.218, 10.938], [2.1, 1.97, 3.512], [6.213, 5.242, 3.689], [1.829, 9.938, 4.314], [7.677, 2.888, 4.319], [7.329, 8.502, 4.22], [3.725, 0.679, 0.977], [0.922, 2.133, 8.052]], "B": [[4.096, 0.688, 4.638], [5.343, 2.62, 10.972], [3.843, 5.3, 5.472], [5.59, 10.373, 8.593], [5.307, 9.666, 2.252], [3.281, 3.167, 6.902], [0.107, 3.688, 10.024], [1.794, 10.649, 10.475]], "N": [[0.53, 10.77, 0.087], [4.54, 2.35, 1.115], [6.178, 9.631, 3.293], [10.642, 1.486, 1.716], [4.556, 0.677, 5.946], [7.248, 10.141, 0.006], [0.178, 3.693, 7.24], [2.732, 2.108, 7.506], [9.093, 8.566, 3.458], [4.639, 10.035, 1.153], [7.193, 0.945, 4.801], [4.858, 0.963, 3.436], [9.117, 10.573, 6.513], [6.688, 10.526, 7.707], [0.292, 9.687, 5.237], [9.145, 2.29, 5.674], [11.01, 5.017, 9.78], [1.577, 6.152, 3.256], [0.291, 2.408, 9.795]], "O": [[2.077, 5.248, 8.171], [6.145, 4.99, 7.915], [2.788, 6.155, 5.673], [6.116, 3.374, 3.349], [9.894, 5.939, 3.311], [2.651, 0.481, 4.505], [5.857, 7.804, 0.528], [6.505, 2.537, 7.109], [2.811, 8.508, 4.306], [7.373, 6.734, 3.814], [0.531, 2.461, 3.976], [5.255, 9.324, 9.43], [4.629, 0.38, 8.52], [2.227, 0.837, 2.07], [3.851, 4.106, 6.27], [10.554, 7.642, 9.86], [0.038, 6.53, 1.117], [0.121, 4.091, 1.988], [8.576, 4.273, 7.421], [8.964, 3.151, 3.184], [6.756, 5.668, 10.431], [0.292, 9.105, 7.803], [8.214, 6.8, 1.351], [4.346, 6.077, 9.317], [1.968, 6.707, 10.328], [8.747, 1.329, 10.716], [10.757, 6.516, 7.527], [4.778, 5.625, 4.606], [0.604, 10.031, 2.836], [2.667, 7.729, 7.986], [5.074, 3.674, 10.088], [6.314, 1.746, 10.628], [2.581, 10.3, 7.216], [5.954, 5.581, 1.972], [2.809, 0.5, 10.55], [2.03, 9.498, 9.73], [7.116, 4.37, 5.304], [7.193, 0.94, 2.013], [7.253, 8.658, 5.901], [9.535, 0.13, 3.92], [3.401, 3.098, 3.517], [0.331, 0.664, 7.372], [8.787, 8.426, 8.008]], "Si": [[10.235, 7.859, 8.315], [10.478, 2.78, 2.768], [3.589, 0.577, 7.319], [4.766, 2.594, 2.764], [0.708, 0.248, 1.671], [9.684, 3.366, 6.715], [0.384, 6.499, 10.626], [0.239, 5.636, 2.479], [6.47, 0.344, 3.331], [8.837, 0.701, 5.265], [0.452, 5.147, 8.064], [2.019, 9.165, 8.21], [2.392, 6.967, 4.315], [6.997, 4.042, 6.929], [6.682, 6.447, 0.84], [5.615, 5.055, 9.464], [10.798, 10.37, 6.68], [10.257, 9.708, 3.852], [8.766, 6.99, 2.871], [7.403, 0.704, 0.312], [7.885, 9.501, 7.106], [5.849, 9.33, 10.971], [2.848, 6.447, 8.989]]}}, "notes_on_the_results": {"known_limit": "Over the 6 cells of amorphous Si₅₅Al₂₄B₂₁ oxynitride with 31% N, 6 of the 50 B atoms have only two neighbours. The learned potential's fast quench often leaves such atoms, so boron's coordination here, and the properties that depend on it, needn't be a real glass's."}, "run_times": ["melt and quench on the learned potential PET-MAD-S 1.6 (with VASP's single points, to correct its pressure), 6 runs (99 to 102 atoms): 8,115 to 8,638 s each on 4 vCPUs (AMD EPYC).", "r²SCAN+rVV10 relaxation in VASP, 6 runs (99 to 102 atoms): 184 to 456 s each on 16 vCPUs (AMD EPYC, Intel Xeon).", "r²SCAN response to a field in VASP, 4 runs (99 to 101 atoms): 523 to 1,907 s each on 16 vCPUs (AMD EPYC, Intel Xeon).", "r²SCAN+rVV10 force constants in VASP, 4 runs (99 to 101 atoms): 464 to 813 s each on 16 vCPUs (AMD EPYC).", "r²SCAN+rVV10 elastic constants in VASP, 6 runs (99 to 102 atoms): 505 to 788 s each on 16 vCPUs (AMD EPYC, Intel Xeon).", "HSE06 levels in VASP, 4 runs (99 to 101 atoms): 114 to 144 s each on 16 vCPUs (AMD EPYC, Intel Xeon).", "r²SCAN optical spectrum in VASP, 4 runs (99 to 101 atoms): 478 to 641 s each on 16 vCPUs (AMD EPYC).", "r²SCAN response to a field in VASP (again, by damped steps, as the Born charges had missed their sum rule) (101 atoms): 2,394 s on 16 vCPUs (AMD EPYC)."]}